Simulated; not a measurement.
{"step": "Ti(N(CH3)2)2Cp(NH)* → Ti(N(CH3)2)2CpN* + H*", "abbreviations": {"Cp": "cyclopentadienyl, C5H5"}, "face": "TiN(100)", "about": "Part of a network of reactions for the thermal atomic layer deposition of TiN on itself. The slab was cut from the crystal at rev-vdW-DF2's lattice (a = 4.230 Å), and is 6.4 Å thick, with its lowest 50% of atoms held and N and Ti outermost. In rev-vdW-DF2 it had the lowest surface energy of 6 endings with the film's own formula, of 6 low-index faces that aren't polar, each in its smallest cell. In rev-vdW-DF2's tests of this slab with Cl, CO and an adatom, a finer k-mesh than the energies' moved an energy of adsorption by up to 0.03 eV (1.4%), a wider cell (where the site was the same) by 0.010 eV (0.5%), and more held layers by 0.12 eV (6.2%), where the percentages are of those energies' mean size. Its low work function can bring the program's warning of density in the vacuum, but 7.5 Å more vacuum moved the energies of NH₃, NH₂ and Br by under 0.001 eV (0.1% of their binding). Vibrations are taken on a rigid slab, so by the reduced mass the stretch of a bond to one of its N, other than H's, can be a quarter or more too low.", "method": "Plane-wave PAW DFT in our DFT code. rev-vdW-DF2 made the structures and vibrations, from starts that learned potentials proposed, and r²SCAN+rVV10, optB88-vdW and RPBE are single points on those structures. optB88-vdW is close kin to rev-vdW-DF2, so their agreement shows little, and RPBE has no dispersion, so it binds large fragments too weakly. A star marks what is adsorbed. Each fragment is alone in its cell on a clean face, where a film that grows is crowded and rough. Energies are electronic, with no zero-point energy unless they say so. The slab is Ti60N60, with its lowest 60 atoms held, in a cell of 1.34 nm² by 27.5 Å, with a dipole correction. Its k-mesh is 2×2 shifted for structures and 2×2 shifted for energies, which are extrapolated from a Gaussian smearing of 0.2 eV. Each energy had a search for lower electronic states. rev-vdW-DF2's also tested for a magnet, and the other methods have spin only where it found one. Wavenumbers are with the slab held still, so by the reduced mass the stretch of a bond to one of its atoms is too low, by up to about half where that atom is much the lighter. Reactants and products are each at their lowest found, and apart, from runs that aren't among those timed here. Atoms count as bonded within 1.22 times the sum of their covalent radii plus 0.1 Å, and hollows of different stacking aren't told apart.", "search": "The learned potential PET-MAD began 18 scans and 40 guesses with the bonds half made, and refined the lowest, which it also tried at 24 other places. Another learned potential climbed from 32 copies of the lowest tops. DFT tried 3 of the lowest paths, and a lower one may exist. Moves between sites and conformers are taken to be faster than the step. One calculator jumped between all these structures, which is the likely cause of any warning on its trajectory's energy.", "known_errors": ["Against 15 barriers of small molecules on Ru, Rh, Ir and NiAl, derived from measurements (three are those of functionals that match molecular beams, one of them RPBE), the mean absolute error was 0.41 eV (46% of the mean size) in rev-vdW-DF2, 0.50 (55%) in r²SCAN+rVV10, 0.35 (39%) in optB88-vdW and 0.16 (18%) in RPBE. On average rev-vdW-DF2 put the 7 from the gas 0.56 eV (77%) too low, the 5 splittings on the surface 0.29 eV (31%) too low and the 3 recombinations 0.28 eV (22%) too high. In rev-vdW-DF2, 29 differences between them of over 0.2 eV (0.87 on average) were 58% off, and 86% had the right sign. So rev-vdW-DF2 missed our pass mark (0.2 eV and 25%, with differences under 50% off and 85% right in sign). RPBE met it. Trends between faces are barely tested. No measured case had a halogen, a precursor or a large ligand, or was on Mo or a silicide.", "In all 26 whole reactions that were checked against tabulated enthalpies (of metal halides, carbonyls and RuO₄), all four methods put the way from the gaseous precursor to the film too far uphill, by a mean 1.6 to 1.9 eV a molecule (47% to 57% of the mean size). Their spread doesn't show this error, and how it's shared among the steps is unknown.", "A random 162 steps were searched again on PET-MAD alone, about three times as hard and from another seed. In rev-vdW-DF2 its top was over 0.1 eV lower (about 14% of a typical barrier) in 24, and that much higher in 11. Only 10 of the lower ones were converged saddles that lead to the products, and those were at most 0.5 eV lower.", "As a test of the program alone, VASP made r²SCAN+rVV10 single points on the same structures for 1099 steps of smaller fragments without spin. Its barriers differed from our DFT code's by a mean 0.004 eV (0.6% of their mean size), and by at most 0.03."], "outcome": "The top is a saddle that was converged on DFT's forces, with a negative curvature along its mode. DFT relaxations from its two sides gave the structures before and after it. Those could stop at 0.05 eV/Å, so either may be a shelf and no true minimum.", "top_above_the_reactants_eV": {"rev-vdW-DF2": 1.55, "r²SCAN+rVV10": 1.64, "optB88-vdW": 1.59, "RPBE": 1.12, "range": "0.52 eV, 35% of their mean size (0.09 eV without RPBE)"}, "reaction_energy_eV": {"rev-vdW-DF2": 0.83, "r²SCAN+rVV10": 0.68, "optB88-vdW": 0.73, "RPBE": 0.77, "range": "0.15 eV, 20% of their mean size (0.15 eV without RPBE)", "signs": "agree"}, "rates": {"about": "By transition-state theory, at kT/h over the highest in free energy of the top and the two sides, with no tunnelling, diffusion or count of equivalent paths. Where two fragments meet, a constant is per site, and is to be multiplied by both coverages. The adsorbate's atoms vibrate harmonically on a rigid slab, with imaginary modes and those under 50 cm⁻¹ raised to that, which understates the entropy of what is loosely bound.", "°C": [200, 300, 400], "forward": {"rev-vdW-DF2_zero_point_change_to_the_top_eV": -0.08, "rev-vdW-DF2_prefactor_over_the_top_at_300_°C_per_s": "3.4e+13", "log10_rate_constant_per_s": {"rev-vdW-DF2": [-2.1, 0.6, 2.6], "r²SCAN+rVV10": [-3.1, -0.2, 1.9], "optB88-vdW": [-2.6, 0.2, 2.2], "RPBE": [2.4, 4.4, 5.7], "range": [5.5, 4.6, 3.8], "range_without_RPBE": [1.0, 0.8, 0.7]}}, "backward": {"rev-vdW-DF2_zero_point_change_to_the_top_eV": 0.03, "rev-vdW-DF2_prefactor_over_the_top_at_300_°C_per_s": "4.3e+13", "log10_rate_constant_per_s": {"rev-vdW-DF2": [5.7, 7.1, 8.1], "r²SCAN+rVV10": [3.1, 5.0, 6.3], "optB88-vdW": [4.1, 5.8, 7.0], "RPBE": [9.5, 10.2, 10.8], "range": [6.4, 5.2, 4.5], "range_without_RPBE": [2.6, 2.1, 1.8]}}}, "in_rev-vdW-DF2": {"apart": {"Ti(N(CH3)2)2Cp(NH)*": "Ti to 1 N and 4 Ti; N to 1 Ti (×3)", "Ti(N(CH3)2)2CpN*": "Ti to 1 N and 4 Ti; N to 1 Ti (×3)", "H*": "H to 1 Ti"}, "along_the_path": {"before": {"eV_against_the_top_on_the_structures_mesh": -1.27, "parting_N30–H31_Å": 1.02, "bonded": "Ti to 1 Ti; N to 1 Ti (×3)"}, "top": {"eV_against_the_top_on_the_structures_mesh": 0.0, "parting_N30–H31_Å": 1.45, "bonded": "Ti to 1 Ti; N to 1 Ti (×3); H to 1 N and 1 Ti"}, "after": {"eV_against_the_top_on_the_structures_mesh": -0.18, "parting_N30–H31_Å": 2.05, "bonded": "Ti to 1 Ti; N to 1 Ti (×3); H to 1 N"}}, "at_the_top": {"bonds_to_the_slab_Å": {"Ti1–Ti(s)": [3.05], "N6–Ti(s)": [2.3], "N15–Ti(s)": [2.3], "N30–Ti(s)": [2.01], "H31–N(s)": [1.24], "H31–Ti(s)": [2.03]}, "own_bonds_Å": {"Ti1–N6": 2.22, "C2–N6": 1.47, "N6–C7": 1.48, "Ti1–N15": 2.22, "C11–N15": 1.47, "N15–C16": 1.48, "Ti1–C20": 2.51, "Ti1–C22": 2.4, "C20–C22": 1.42, "Ti1–C24": 2.4, "C22–C24": 1.42, "Ti1–C26": 2.51, "C24–C26": 1.42, "Ti1–C28": 2.58, "C20–C28": 1.41, "C26–C28": 1.41, "Ti1–N30": 1.75}, "bader_charge_e": -0.75, "bader_charges_e": {"Ti1": 1.82, "C2": 0.32, "N6": -1.12, "C7": 0.28, "C11": 0.32, "N15": -1.12, "C16": 0.28, "C20": -0.12, "C22": -0.14, "C24": -0.14, "C26": -0.12, "C28": -0.14, "N30": -1.26}, "work_function_eV": {"clean": 3.18, "with_it": 3.38}, "d_band_centre_of_the_bonded_atoms_when_clean_eV": 0.79, "largest_move_of_a_slab_atom_Å": 0.18, "wavenumbers_cm-1": "1242i 50 59 67 77 97 107 150 164 184 192 202 203 230 236 240 252 256 273 278 287 312 316 334 338 417 424 457 458 493 597 600 758 783 799 835 835 850 877 879 883 892 991 1006 1007 1009 1022 1052 1054 1061 1064 1090 1092 1109 1110 1139 1179 1180 1252 1363 1363 1372 1373 1388 1390 1392 1406 1407 1429 1430 1434 1436 1437 1441 1456 1459 2819 2821 2853 2855 2911 2912 2941 2943 2960 2962 2989 2989 3125 3135 3148 3164 3168", "structure_Å": "Ti1 0.00 0.00 2.88; C2 0.87 -2.99 2.89; H3 1.46 -3.84 2.49; H4 0.99 -3.01 3.99; H5 -0.19 -3.19 2.65; N6 1.29 -1.71 2.30; C7 2.70 -1.47 2.68; H8 2.87 -1.52 3.77; H9 3.36 -2.24 2.24; H10 3.01 -0.47 2.34; C11 -3.04 -0.64 2.89; H12 -3.12 -0.54 3.99; H13 -2.73 -1.67 2.65; H14 -4.07 -0.52 2.49; N15 -2.12 0.34 2.30; C16 -2.57 1.69 2.68; H17 -1.83 2.44 2.34; H18 -2.69 1.81 3.77; H19 -3.56 1.92 2.23; C20 -1.01 0.52 5.12; H21 -2.06 0.77 5.23; C22 0.03 1.43 4.81; H23 -0.08 2.49 4.59; C24 1.25 0.70 4.81; H25 2.23 1.10 4.60; C26 0.94 -0.65 5.12; H27 1.65 -1.46 5.23; C28 -0.46 -0.77 5.30; H29 -1.01 -1.68 5.53; N30 0.77 1.27 1.96; H31 1.39 2.31 1.16; Ti(s) 0.53 0.88 0.01; Ti(s) 1.30 -1.94 0.01; Ti(s) -2.32 0.23 0.01; N(s) 1.69 2.81 0.08"}}, "notes": ["Whatever has over nine atoms other than H is in a wider cell than the rest. Each energy is taken against its own cell's clean slab."], "run_times": ["a search for a fragment's poses with the learned potential PET-MAD (151 atoms): 1,274 s on 16 vCPUs (AMD EPYC).", "a search for a step's saddles with the learned potential PET-MAD (151 atoms): 1,457 s on 16 vCPUs (Intel Xeon).", "rev-vdW-DF2 search for a saddle and its ends in our DFT code, with the learned potential PET-MAD choosing the steps (151 atoms): 2,068 s on 16 vCPUs (AMD EPYC).", "rev-vdW-DF2 relaxation of a slab in our DFT code (120 atoms): 53 s on 16 vCPUs (AMD EPYC).", "rev-vdW-DF2 single point on a slab in our DFT code, with a search for lower electronic states, 3 runs (120 to 151 atoms): 42 to 694 s each on 16 vCPUs (AMD EPYC, Intel Xeon).", "r²SCAN+rVV10 single point on a slab in our DFT code, with a search for lower electronic states, 2 runs (120 to 151 atoms): 264 to 413 s each on 16 vCPUs (AMD EPYC, Intel Xeon).", "optB88-vdW single point on a slab in our DFT code, with a search for lower electronic states, 2 runs (120 to 151 atoms): 53 to 58 s each on 16 vCPUs (AMD EPYC).", "RPBE single point on a slab in our DFT code, with a search for lower electronic states, 2 runs (120 to 151 atoms): 33 to 42 s each on 16 vCPUs (AMD EPYC).", "searches for saddles and their ends with a learned potential, and not DFT (151 atoms): 21 s on one shared H100.", "rev-vdW-DF2 force constants of an adsorbate by finite differences in our DFT code, 6 runs (151 atoms): 890 to 1,317 s each on 16 vCPUs (AMD EPYC, Intel Xeon)."]}